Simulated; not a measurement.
{"material": "A free film of cubic (fluorite, Fm-3m) CeO2 with (100) faces, 5 layers of cations thick, at its crystal's own lattice, bare", "series": ["A free film of cubic (fluorite, Fm-3m) CeO2 with (100) faces, at its crystal's own lattice, bare. What changes is the thickness."], "method": "Plane-wave PAW DFT in VASP 6.6.1, with static nuclei and a 600 eV cutoff, on a neutral periodic film of Ce10O20 with 14 Å of vacuum and a dipole correction. It was cut from the crystal's r²SCAN+rVV10 structure (indexed on a cell of 5.427, 5.427 and 5.427 Å at 90.0°, 90.0° and 90.0°), with a face of 5.427 × 5.427 Å at 90.0°. Energies are on a 2×2 k-mesh that is shifted off Γ. Levels are on a 2×2 one with Γ, which can miss a band's edge, and so are HSE06's energies, as differences from r²SCAN+rVV10's. One-shot HSE06 is HSE06's energy and levels on r²SCAN+rVV10's orbitals, without self-consistency. There is no vibrational energy, substrate or electrode. The learned potential PET-MAD, with an electrostatic term of ours, relaxed 184 arrangements of a face on 1 cut between the layers of cations, with the inside held, and then 31 whole films. It also relaxed 4 starts made from the forms that like films take at another thickness or strain, in a smaller cell or in a like compound. With steps from PET-MAD, r²SCAN+rVV10 relaxed 2 structures, and this is the lowest that keeps the phase. The others ended +0.17 eV from it. No larger cell was searched, and no other phase unless this film or a like one fell into it. Every atom was free, with no symmetry. The other functionals' values are single points on that structure and on its crystal's. By our own marks, a film keeps its phase if at most a twentieth of its middle layers' bonds break, as few are new, and as vectors they lie within 0.35 Å of the crystal's on average. A bond that moves by over 1.2 Å counts as broken.", "known_errors": ["r²SCAN+rVV10's bare surface energies, as means over Wulff shapes, against 17 measured on oxides, nearly all by calorimetry on powders: 28% off on average (our mark is 25%), and 7 are too large in size; the changes between them are 79% off (mark 50%), and 37 of 49 go the right way. This missed our marks. The measurements disagree too: monoclinic ZrO2 has 3.45 J/m² by its heat of solution (Radha et al., 2009), and 1.93 by that of adsorbing water (Drazin and Castro, 2015).", "r²SCAN+rVV10's shifts of the outer atoms, against 18 from diffraction on TiO2, Al2O3, MgO and ZnO: 64% off on average (our mark is 40%), and 12 are too large in size; 16 of 18 have the right sign. This missed our marks.", "The crystals' ionisation energies in HSE06, one-shot or self-consistent, against 9 from photoemission on oxides and GaN: 7% off on average (our mark is 10%), and 3 are too large in size; the changes between them are 71% off (mark 50%), and 24 of 27 go the right way. This missed our marks.", "A search with twice the effort, from another seed, found a lower form, by over 0.02 J/m², in 0 of 40 bare films that keep their phase. The largest gain was 0.00 J/m², or 0% of their mean surface energy.", "The records give the forms so found, but a film with no such start may have missed as much.", "In PBEsol, Quantum ESPRESSO's energies for each area differ from VASP's by 1.1% on average, in 82 of our bare films.", "On average over the 20 of our bare CeO2 films that had both, one-shot HSE06 differs from self-consistent HSE06 by 1.1% in the energy for each area, -0.05 eV (-0.7%) in the ionisation energy and +1.02 eV (+32.1%) in the gap."], "thickness_at_the_crystal's_density_nm": 1.36, "r²SCAN+rVV10_phase": "Of the 32 bonds that its middle has as cut, it has broken 0, and it has made 0 new. As vectors they lie 0.13 Å from the crystal's. The coordination there is 7.7. So it keeps its phase.", "energies": {"about": "The film's energy over that of its crystal, for the area of its two faces, so it's their mean.", "surface_energy_J_per_m2": {"r²SCAN+rVV10": 1.908, "r²SCAN": 1.663, "PBEsol": 1.629, "LDA": 1.903, "one-shot HSE06": 1.493, "HSE06": 1.516, "spread_as_percent_of_the_main_value": 22}, "the_compound's_usual_phase": "cubic (fluorite, Fm-3m)", "the_film's_energy_over_that_phase's_crystal_meV_per_cation": {"r²SCAN+rVV10": 701.5, "r²SCAN": 611.5, "PBEsol": 599.0, "LDA": 699.7, "one-shot HSE06": 548.8, "HSE06": 557.2}}, "r²SCAN+rVV10_stress": {"about": "The film's stress beyond its crystal's, as the mean of its two faces. It's positive where a face would shrink, and x is along the cell's first axis.", "surface_stress_N_per_m": {"xx": 1.32, "yy": 1.32, "xy": 0.0}}, "levels_eV": {"the_top's_vacuum_over_the_bottom's": {"r²SCAN+rVV10": 0.01, "r²SCAN": 0.01, "PBEsol": 0.01, "LDA": 0.01, "HSE06": 0.01}, "about_the_edges": "Against the vacuum beside each face. The film's own edges are its last filled and first empty levels, wherever in the film they lie. The crystal's edges are those of the bulk, placed by the mean potential at the middle layers' cations, so they leave out surface states and confinement.", "the_film's_own_edges": {"r²SCAN+rVV10": {"top": {"ionisation_energy": 7.19, "electron_affinity": 5.3}, "bottom": {"ionisation_energy": 7.18, "electron_affinity": 5.29}, "gap": 1.9}, "one-shot HSE06": {"top": {"ionisation_energy": 7.77, "electron_affinity": 3.58}, "bottom": {"ionisation_energy": 7.76, "electron_affinity": 3.58}, "gap": 4.18}, "HSE06": {"top": {"ionisation_energy": 7.87, "electron_affinity": 4.69}, "bottom": {"ionisation_energy": 7.86, "electron_affinity": 4.68}, "gap": 3.18}}, "the_crystal's_edges": {"r²SCAN+rVV10": {"top": {"ionisation_energy": 7.56, "electron_affinity": 5.37}, "bottom": {"ionisation_energy": 7.55, "electron_affinity": 5.36}, "gap": 2.19}, "one-shot HSE06": {"top": {"ionisation_energy": 8.13, "electron_affinity": 3.67}, "bottom": {"ionisation_energy": 8.12, "electron_affinity": 3.66}, "gap": 4.46}, "HSE06": {"top": {"ionisation_energy": 8.29, "electron_affinity": 4.79}, "bottom": {"ionisation_energy": 8.28, "electron_affinity": 4.78}, "gap": 3.51}}}, "r²SCAN+rVV10_structure": {"about": "Coordinations are Hoppe's effective ones, with their weighted bond lengths. An anion's charge is Bader's, with its hydrogens'. A face's anions are those down to 1.2 Å under its outer layer of cations.", "space_group_within_0.05_A": "P-4m2", "its_cut_leaves_two_like_faces": true, "the_crystal": {"coordination": 8.0, "bond_A": 2.35, "bader_charge_e": 2.38, "anions": ["8 O on 4 cations at 2.35 Å, -1.19 e"]}, "layers_of_cations_from_the_top": {"coordination": [5.3, 7.4, 7.7, 7.4, 5.3], "bond_A": [2.244, 2.333, 2.342, 2.333, 2.244], "bader_charge_e": [2.33, 2.38, 2.38, 2.38, 2.33]}, "spacings_between_them_A": [2.748, 2.726, 2.726, 2.748], "their_changes_from_the_crystal's_percent": [1.3, 0.4, 0.4, 1.3], "each_face's_anions_and_any_foreign_ones_inside": {"top": ["2 O on 2 cations at 2.17 Å, -1.12 e", "2 O on 4 cations at 2.37 Å, -1.22 e"], "bottom": ["2 O on 2 cations at 2.17 Å, -1.12 e", "2 O on 4 cations at 2.37 Å, -1.22 e"]}, "cell_A": [[5.427, 0.0, 0.0], [0.0, 5.427, 0.0], [0.0, 0.0, 27.0]], "fractional_positions": {"O": "0.7482 0.7477 0.7403; 0.2482 0.2477 0.7403; 0.2498 0.7489 0.6607; 0.7498 0.2489 0.6607; 0.7500 0.7490 0.6439; 0.2500 0.2490 0.6439; 0.2502 0.7493 0.5554; 0.7502 0.2493 0.5554; 0.2503 0.2493 0.5457; 0.7503 0.7493 0.5457; 0.7504 0.2496 0.4543; 0.2504 0.7496 0.4543; 0.7504 0.7496 0.4446; 0.2504 0.2496 0.4446; 0.2503 0.7500 0.3561; 0.7503 0.2500 0.3561; 0.7504 0.7500 0.3393; 0.2504 0.2500 0.3393; 0.2507 0.7504 0.2597; 0.7507 0.2504 0.2597", "Ce": "0.9995 0.9987 0.7027; 0.4995 0.4987 0.7027; 0.5001 0.9992 0.6009; 0.0001 0.4992 0.6009; 0.0003 0.9994 0.5000; 0.5003 0.4994 0.5000; 0.0004 0.4998 0.3990; 0.5004 0.9998 0.3990; 0.0003 0.0001 0.2973; 0.5003 0.5001 0.2973"}}, "run_times": ["a crystal's r²SCAN+rVV10 relaxation in VASP, with steps from PET-MAD (12 atoms): 352 s on 16 vCPUs (AMD EPYC).", "a search of the faces with the learned potential PET-MAD, 2 runs (30 atoms): 182 to 210 s each on 16 vCPUs (AMD EPYC).", "a film's r²SCAN+rVV10 relaxation in VASP, with steps from PET-MAD, 2 runs (30 atoms): 1,542 to 2,182 s each on 16 vCPUs (AMD EPYC, Intel Xeon).", "relaxations with the learned potential PET-MAD (30 atoms): 38 s on 8 vCPUs (Intel Xeon).", "a film's single points in VASP, in r²SCAN+rVV10, r²SCAN, PBEsol and the LDA, with Bader's charges by critic2 (30 atoms): 657 s on 16 vCPUs (AMD EPYC).", "a film's one-shot HSE06 single point in VASP, after one in r²SCAN+rVV10 (30 atoms): 320 s on 16 vCPUs (Intel Xeon).", "a film's HSE06 single point in VASP, after one in r²SCAN+rVV10 (30 atoms): 1,659 s on 16 vCPUs (Intel Xeon).", "a crystal's single points in VASP, in r²SCAN+rVV10, r²SCAN, PBEsol and the LDA, with Bader's charges by critic2 (12 atoms): 243 s on 8 vCPUs (AMD EPYC).", "a crystal's one-shot HSE06 single point in VASP, after one in r²SCAN+rVV10, 2 runs (12 atoms): 156 to 158 s each on 8 vCPUs (AMD EPYC).", "a crystal's HSE06 single point in VASP, after one in r²SCAN+rVV10 (12 atoms): 1,001 s on 16 vCPUs (AMD EPYC).", "a crystal's single points in VASP, in r²SCAN+rVV10, r²SCAN, PBEsol and the LDA, with Bader's charges by critic2 (12 atoms): 230 s on 16 vCPUs (AMD EPYC).", "a crystal's HSE06 single point in VASP, after one in r²SCAN+rVV10 (12 atoms): 1,043 s on 32 vCPUs (AMD EPYC)."]}